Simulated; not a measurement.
{"fragment": "I", "formula": "I", "covered_by": "CH3*, 12 in the cell, or 7.8 a nm²", "face": "NbSi₂(10-12)", "about": "Part of a network of reactions for the thermal atomic layer deposition of NbSi2 on itself. The slab was cut from the crystal at rev-vdW-DF2's lattice (a = 4.810, c = 6.607 Å), and is 7.6 Å thick, with its lowest 52% of atoms held and Si outermost. In rev-vdW-DF2 it had the lowest surface energy, by only 1 to 3%, of 24 endings of 6 low-index faces that aren't polar, each in its smallest cell, at chemical potentials midway between those of the film's equilibria with its two neighbouring solids. In rev-vdW-DF2's tests of this slab with Cl, CO and an adatom, a finer k-mesh than the energies' moved an energy of adsorption by up to 0.006 eV (0.5%), a wider cell (where the site was the same) by 0.01 eV (1.0%), and more held layers by 0.03 eV (2.5%), where the percentages are of those energies' mean size.", "method": "Plane-wave PAW DFT in our DFT code. rev-vdW-DF2 made the structures and vibrations, from starts that learned potentials proposed, and r²SCAN+rVV10, optB88-vdW and RPBE are single points on those structures. optB88-vdW is close kin to rev-vdW-DF2, so their agreement shows little. RPBE has no dispersion, so it binds large fragments too weakly, to the slab and to each other. A star marks what is adsorbed. Energies are electronic, with no zero-point energy unless they say so. PET-MAD ran with D3 dispersion. The slab is Nb27Si60, with its lowest 45 atoms held, in a cell of 1.53 nm² by 25 Å, with a dipole correction. Its k-mesh is 2×2 shifted for structures and 3×3 shifted for energies, which are extrapolated from a Gaussian smearing of 0.2 eV. Each energy had a search for lower electronic states. rev-vdW-DF2's also tested for a magnet, and the other methods have spin only where it found one. In a bond or a structure the slab's atoms are marked (s) and the layer's (l), and z is from the slab's highest atom under the layer alone. Atoms count as bonded within 1.22 times the sum of their covalent radii plus 0.1 Å, and hollows of different stacking aren't told apart. Wavenumbers are with the slab held still, so by the reduced mass the stretch of a bond to one of its atoms is too low, by up to about half where that atom is much the lighter. The layer is held still too, so the stretch of a heavy atom's bond to one of its light atoms can be several times too low. The layer's copies are spectators, and whatever the equation names is added to them. Every structure has that same count, which stay whole on the slab but are arranged anew, and its energy is taken against the layer alone, as its own search arranged it, which needn't be the lowest way. What is added can squeeze the spectators into the rest of a small cell, which can cost more than on a wide face at this coverage. Only a metal atom that is added, bare or in a complex, may bond to spectators, and not if one of its ligands is their like. Any other bond to one counts as another species, and so as another step. Whether such a layer would form, or last at a process's temperature, isn't tested here.", "the_layer_alone_in_rev-vdW-DF2": {"copies_by_their_bonds": {"C to 1 Si": 6, "C to 1 Nb and 1 Si; H to 1 Nb": 5, "C to 1 Nb": 1}, "it_rebuilds_the_face": "It moves atoms of the slab by up to about 1.5 Å."}, "known_errors": ["Against 9 binding energies of H, O and small molecules on Ru, Rh and Ir, derived from measurements, the mean absolute error was 0.33 eV (29% of the mean size) in rev-vdW-DF2, 0.49 (43%) in r²SCAN+rVV10, 0.33 (29%) in optB88-vdW and 0.29 (25%) in RPBE. In rev-vdW-DF2, all of them were too strong. RPBE's error is mostly that of NH₃ and two alkanes, which it binds too weakly or not at all. In rev-vdW-DF2, 7 differences between them of over 0.2 eV (0.61 on average) were 25% off, and 100% had the right sign. So rev-vdW-DF2 missed our pass mark (0.2 eV and 25%, with differences under 50% off and 85% right in sign). Trends between faces are barely tested. No measured case had a halogen, a precursor or a large ligand, or was on Mo or a compound.", "That check is of clean faces. Among spectators only two values were checked, water's binding among O on Ru and CO's barrier to burning among O on Rh (with 0.44 of a layer, against the measured 0.5), and the mean absolute error was 0.18 eV (20% of the mean size) in rev-vdW-DF2, 0.33 (37%) in r²SCAN+rVV10, 0.18 (21%) in optB88-vdW and 0.27 (30%) in RPBE. These are too few for a pass.", "A lower arrangement may exist. A fragment that is no step's reactant has seldom had such a start.", "Of 161 random states and tops on covered faces, a search twice as long from another seed found one lower by over 0.1 eV for 29 (18%), by 1.12 eV at most, and only a higher one for 25. It found one for 1 of the 2 that had none.", "In 14 random cases with no spin in the narrower cells, VASP's r²SCAN+rVV10 gave the saddles' heights over their two ends within 0.008 eV of this program's on average (1.0% of their mean size), and 0.04 eV at worst."], "search": "The learned potential PET-MAD relaxed 118 starts, and then 64 changes to the lowest. Some were set aside, as two spectators came within bonding distance (3 starts); one of the slab's atoms left its site (3 starts). Another learned potential relaxed the lowest again. DFT relaxed 4 of the proposed structures.", "reaction": "I(g) → I*", "its_energy_eV": {"covered": {"rev-vdW-DF2": -2.69, "r²SCAN+rVV10": -2.67, "optB88-vdW": -2.71, "RPBE": -1.96, "range": "0.75 eV, 30% of their mean size (0.04 eV without RPBE)", "signs": "agree"}, "clean": {"rev-vdW-DF2": -2.82, "r²SCAN+rVV10": -2.89, "optB88-vdW": -2.77, "RPBE": -2.25}}, "rise_from_the_clean_face_eV": {"rev-vdW-DF2": 0.12, "r²SCAN+rVV10": 0.22, "optB88-vdW": 0.06, "RPBE": 0.3, "range": "0.24 eV, 137% of their mean size (0.16 eV without RPBE)", "signs": "agree"}, "in_rev-vdW-DF2": {"bonded": "I to 1 Nb", "bonded_on_the_clean_face": "I to 1 Nb and 1 Si", "bonds_to_the_slab_Å": {"I1–Nb(s)": [2.83]}, "bader_charge_e": -0.5, "work_function_eV": {"the_layer_alone": 3.68, "with_it": 3.95}, "wavenumbers_cm-1": "52 83 107", "to_the_nearest_spectators_Å": ["I1–H(l) 2.64", "I1–H(l) 3.00", "I1–H(l) 3.08"], "structure_Å": "I1 0.00 0.00 1.20; Nb(s) -0.78 0.53 -1.46; H(l) 2.50 -0.55 0.58; H(l) 1.59 2.54 1.15; H(l) -2.36 1.93 0.81"}, "notes_on_the_results": {"doubts": ["I*, with the layer, moves an atom of the slab by about 2.05 Å, so it doesn't simply lie on the face as that was cut."]}, "run_times": ["a search for a fragment's layers with the learned potential PET-MAD (167 atoms): 6,294 s on 16 vCPUs (AMD EPYC).", "anneals by molecular dynamics, and relaxations with a learned potential, and not DFT (135 atoms): 96 s on one shared H100.", "relaxations with a learned potential, and not DFT, 2 runs (135 to 136 atoms): 2 s each on one shared H100.", "rev-vdW-DF2 relaxation of a slab in our DFT code, 9 runs (135 to 136 atoms): 147 to 487 s each on 16 vCPUs (AMD EPYC, Intel Xeon).", "rev-vdW-DF2 single point on a slab in our DFT code, with a search for lower electronic states, 3 runs (135 to 136 atoms): 59 to 486 s each on 16 vCPUs (AMD EPYC, Intel Xeon).", "a search for a fragment's poses with the learned potential PET-MAD (88 atoms): 99 s on 16 vCPUs (AMD EPYC).", "a search for a fragment's poses among spectators with the learned potential PET-MAD (136 atoms): 876 s on 16 vCPUs (AMD EPYC).", "r²SCAN+rVV10 single point on a slab in our DFT code, with a search for lower electronic states, 2 runs (135 to 136 atoms): 153 to 246 s each on 16 vCPUs (AMD EPYC).", "optB88-vdW single point on a slab in our DFT code, with a search for lower electronic states, 2 runs (135 to 136 atoms): 78 to 125 s each on 16 vCPUs (AMD EPYC, Intel Xeon).", "RPBE single point on a slab in our DFT code, with a search for lower electronic states, 2 runs (135 to 136 atoms): 64 to 124 s each on 16 vCPUs (AMD EPYC, Intel Xeon).", "rev-vdW-DF2 force constants of an adsorbate by finite differences in our DFT code (136 atoms): 105 s on 16 vCPUs (AMD EPYC)."]}